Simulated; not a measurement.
{"formula": "Y5ScN6", "space_group": "C2/m", "property": "elastic stiffness", "method": {"name": "r²SCAN, from the stresses under strains of about 1% with the atoms relaxed, at 0 K", "program": "dft", "known_error": "In our tests of r²SCAN on semiconductors and insulators without moments, the bulk modulus was typically 6% from the measured one (167 crystals), and the shear modulus 4%, mostly too high (57)."}, "notes": ["The constants are the independent ones, in Voigt's notation, with x along a and y in the plane of a and b.", "The first three moduli are a polycrystal's, as Hill's means of Reuss's and Voigt's bounds, and they give the sound speeds and the Debye temperature. The hydrostatic bulk modulus is a single crystal's, in the limit of zero pressure. The minimum conductivity is Cahill's estimate of what vibrations alone would carry in the same solid fully disordered, at high temperature, and isn't the crystal's.", "An elastically stable crystal can still have unstable vibrations."], "values": {"bulk_modulus_GPa": 174, "shear_modulus_GPa": 131, "young_modulus_GPa": 315, "poisson_ratio": 0.2, "elastically_stable": true, "elastic_constants_GPa": {"C11": 352, "C12": 87.9, "C13": 83.6, "C22": 351, "C23": 84.0, "C33": 355, "C44": 129, "C55": 129, "C66": 131, "C15": 4.4, "C25": -5.3, "C35": 0.1, "C46": -4.9}, "density_g_per_cm3": 5.62, "hydrostatic_bulk_modulus_GPa": 174, "bulk_modulus_bounds_GPa": [174, 174], "shear_modulus_bounds_GPa": [131, 131], "universal_anisotropy_index": 0.01, "bulk_over_shear_modulus": 1.33, "young_moduli_along_x_y_z_GPa": [318, 317, 323], "linear_compressibilities_along_x_y_z_per_TPa": [1.91, 1.91, 1.91], "longitudinal_sound_speed_km_per_s": 7.89, "transverse_sound_speed_km_per_s": 4.83, "mean_sound_speed_km_per_s": 5.34, "debye_temperature_K": 657, "minimum_lattice_thermal_conductivity_W_per_m_K": 1.7}, "structure": {"cell": {"a": 5.923, "b": 10.26, "c": 5.92, "beta": 109.47}, "sites": [["Y", "2a", 0, 0, 0], ["Y", "4g", 0, 0.335, 0], ["Y", "4h", 0, 0.1669, 0.5], ["Sc", "2d", 0, 0.5, 0.5], ["N", "4i", 0.2568, 0, 0.7452], ["N", "8j", 0.2443, 0.3375, 0.7455]], "relaxed_in": "r²SCAN", "starting_structure": "a calculated one from the Alexandria database"}, "ground_state": {"method": "r²SCAN", "program": "dft", "energy_above_hull_meV_per_atom": 35, "magnetic_order": "none"}, "notes_on_the_results": {"notes": ["The remaining notes are on the crystal's structure and ground state.", "At its size, the gap in r²SCAN is typically 20 to 40% too narrow, by our tests, and can be under half the real one."]}, "run_times": {"this_property": ["r²SCAN relaxation in a fixed cell for the elastic constants, 8 runs (12 atoms, 288 k-points): from 12 s to 21 s (both of those: 3 steps) on 16 vCPUs (AMD EPYC), summing to 2.2 min."]}}